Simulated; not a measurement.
{"formula": "Ba4AsPO", "space_group": "Cmcm", "property": "Seebeck coefficient against doping and temperature", "of": {"carriers": "holes"}, "method": {"name": "Boltzmann equation at a constant relaxation time, on r²SCAN's bands with spin–orbit coupling and without rVV10", "program": "The DFT code and BoltzTraP2 26.3.1", "known_error": "In our tests on 18 doped crystals with gaps under 1 eV in r²SCAN, it missed 76 measured coefficients by 24 μV/K in the median, and nine in ten by under 100. Our checks add no k-points between the lines that a note describes, so a value can occasionally be off by several times what they show, above all where many bands cross near an edge, as in a supercell."}, "notes": ["Each mass is that of one parabolic band with as many holes and the same conductivity or Seebeck coefficient. Those are of the holes alone, and count the undoped crystal's own among them.", "The values without an axis are for grains of all orientations side by side.", "While one sign of carrier conducts, the coefficient depends on how the relaxation time changes with energy, and not on its length. The second set of values has scattering in proportion to the density of states, which in doped crystals missed measurements by more, nearly always falling short, and sometimes had the wrong sign.", "Doping only moves the Fermi level in the static crystal's bands, which is crude at 10²¹ per cm³. Phonon drag and polarons are left out, and whether the crystal can be so doped or so heated isn't calculated."], "caution": "Some of these results are doubtful; see the notes after them.", "structure": {"cell": {"a": 7.232, "b": 17.072, "c": 7.236}, "sites": [["Ba", "4c", 0, 0.0708, 0.25], ["Ba", "4c", 0, 0.4232, 0.25], ["Ba", "8d", 0.25, 0.25, 0], ["As", "4c", 0, 0.6135, 0.25], ["P", "4c", 0, 0.8847, 0.25], ["O", "4c", 0, 0.2551, 0.25]], "relaxed_in": "r²SCAN+rVV10", "starting_structure": "a calculated one from the Alexandria database"}, "values": {"net_doping_per_cm3": [1e+18, 1e+19, 1e+20, 1e+21], "seebeck_coefficient_microvolt_per_K": {"300 K": [425, 241, 135, 70], "600 K": [618, 424, 252, 122], "900 K": [488, 513, 325, 158]}, "seebeck_coefficient_with_scattering_by_density_of_states_microvolt_per_K": {"300 K": [345, 156, 15, -13], "600 K": [478, 283, 104, 4], "900 K": [-5, 360, 181, 39]}, "seebeck_coefficient_by_axis_microvolt_per_K": {"a": {"300 K": [424, 239, 131, 71], "600 K": [615, 420, 249, 121], "900 K": [484, 511, 323, 157]}, "b": {"300 K": [444, 261, 167, 71], "600 K": [650, 455, 278, 124], "900 K": [516, 528, 337, 158]}, "c": {"300 K": [424, 239, 130, 68], "600 K": [613, 419, 248, 122], "900 K": [485, 511, 324, 160]}}, "conductivity_over_relaxation_time_1e18_per_ohm_m_s": {"300 K": [0.058, 0.55, 4.1, 21], "600 K": [0.032, 0.31, 2.7, 18], "900 K": [0.026, 0.21, 2.0, 15]}, "conductivity_over_relaxation_time_by_axis_1e18_per_ohm_m_s": {"a": {"300 K": [0.078, 0.74, 5.4, 27], "600 K": [0.042, 0.41, 3.6, 23], "900 K": [0.034, 0.27, 2.6, 20]}, "b": {"300 K": [0.016, 0.15, 1.3, 9.5], "600 K": [0.011, 0.11, 1.0, 7.7], "900 K": [0.0099, 0.08, 0.78, 6.5]}, "c": {"300 K": [0.079, 0.75, 5.5, 26], "600 K": [0.042, 0.41, 3.6, 23], "900 K": [0.034, 0.27, 2.6, 20]}}, "undoped_seebeck_coefficient_microvolt_per_K": {"600 K": -351, "900 K": -298}, "undoped_seebeck_coefficient_with_scattering_by_density_of_states_microvolt_per_K": {"600 K": -653, "900 K": -489}, "undoped_seebeck_coefficient_by_axis_microvolt_per_K": {"a": {"600 K": -348, "900 K": -302}, "b": {"600 K": -373, "900 K": -264}, "c": {"600 K": -348, "900 K": -302}}, "undoped_conductivity_over_relaxation_time_1e18_per_ohm_m_s": {"600 K": 0.00056, "900 K": 0.022}, "undoped_conductivity_over_relaxation_time_by_axis_1e18_per_ohm_m_s": {"a": {"600 K": 0.00074, "900 K": 0.029}, "b": {"600 K": 0.0002, "900 K": 0.0081}, "c": {"600 K": 0.00074, "900 K": 0.029}}, "undoped_carriers_of_each_sign_per_cm3": {"600 K": 4900000000000000.0, "900 K": 2.4e+17}, "fermi_level_below_the_valence_band_top_eV": {"300 K": [-0.06, 0.01, 0.1, 0.21], "600 K": [-0.22, -0.1, 0.03, 0.19], "900 K": [-0.41, -0.24, -0.06, 0.15]}, "conductivity_mass_in_electron_masses": {"300 K": [0.49, 0.52, 0.69, 1.4], "600 K": [0.89, 0.91, 1.0, 1.6], "900 K": [1.3, 1.4, 1.4, 1.8]}, "seebeck_mass_in_electron_masses": {"300 K": [0.59, 0.63, 1.1, 2.4], "600 K": [1.3, 1.3, 1.6, 2.3], "900 K": [1.8, 1.8, 1.9, 2.2]}, "highest_power_factor_over_relaxation_time_1e10_W_per_m_K2_s": {"300 K": 12, "600 K": 27, "900 K": 39}, "doping_at_that_power_factor_per_cm3": {"300 K": 5e+20, "600 K": 7e+20, "900 K": 9e+20}, "seebeck_coefficient_at_that_power_factor_microvolt_per_K": {"300 K": 99, "600 K": 143, "900 K": 164}, "with_a_coefficient_of_at_least_100_microvolt_per_K": {"highest_power_factor_over_relaxation_time_1e10_W_per_m_K2_s": {"300 K": 12}, "doping_at_that_power_factor_per_cm3": {"300 K": 4e+20}, "seebeck_coefficient_at_that_power_factor_microvolt_per_K": {"300 K": 100}}, "gap_of_these_bands_eV": 0.91}, "ground_state": {"method": "r²SCAN+rVV10", "program": "dft", "energy_above_hull_meV_per_atom": 8, "magnetic_order": "none"}, "notes_on_the_results": {"notes": ["The undoped crystal's own electrons and holes change the coefficient by 10 μV/K or more up to 10¹⁸ per cm³ at 900 K, and the second set's often at heavier doping and lower temperature too. Those values hang on the gap, and on giving electrons and holes the same relaxation time. r²SCAN usually makes a gap too narrow. HSE06 gives these bands a gap of 1.19 eV.", "The bands have a gap of 0.91 eV, against a gap of 0.96 eV without spin–orbit coupling.", "Within 0.3 eV of their top, the valence bands have maxima at the zone-boundary point k = (0, 1, 0) (one valley), at the zone-boundary point k = (0, 1, 0) (one valley, 0.12 eV lower), at a point near k = (0.23, 1, 0.23) (4 valleys, 0.15 eV lower) and at a point near k = (0.17, 1, 0.15) (4 valleys, 0.25 eV lower). Here k is in the reciprocal axes of the conventional cell. Valleys with a barrier of under 15 meV between them count as one. Where two bands cross, the interpolation can make the crossing look like a valley.", "The sums count the calculated bands' states within 1.2 eV of the band edges, with BoltzTraP2's limit on the Fermi function's argument (fd._FD_XMAX) set to 60. For the second set, our script finds the mean squared velocity at each energy in bins of 0.005 meV, on up to eight randomly shifted k-meshes.", "BoltzTraP2 interpolated the bands from 312 k-points that symmetry leaves distinct, and misses further points near the edges by about 3 meV. The crystal's lattice planes lie up to 8.5 Å apart, so each k-point near a band edge was put on a line of 12 across the zone, at right angles to those planes. As a check, the sums were repeated with lines of half as many, and with a Fourier series that is smoother from one line to the next, each time with other random shifts. That changes the given tables of Seebeck coefficients and conductivities by 2% or less, with a coefficient's size taken as at least 86 μV/K and at most 500.", "The undoped values hang on the gap, and the coefficient above all on the assumption that electrons and holes have the same relaxation time. At 600 K they hold only for a perfect crystal, since a real one's defects can outnumber so few carriers. At 300 K so few carriers cross the gap that they aren't given.", "The highest power factor is sought among the dopings of 10¹⁷ to 10²¹ per cm³ that give the coefficient the carriers' own sign, and leave the Fermi level within 0.5 eV of the gap. At 300 K its coefficient is under 100 μV/K in size, so the carriers' own conduction of heat would leave a poor thermoelectric.", "The remaining notes are on the crystal's structure and ground state.", "At its size, the gap in r²SCAN+rVV10 is typically 20 to 40% too narrow, by our tests, and can be under half the real one."]}, "run_times": {"this_property": ["r²SCAN single point, 2 runs (14 atoms): 14 s (24 k-points) and 21 s (90 k-points) on 4 vCPUs (AMD EPYC).", "r²SCAN single point with band energies (14 atoms, 24 k-points, bands at 48 k-points): 12 s on 16 vCPUs (AMD EPYC).", "r²SCAN single point with band energies (14 atoms, 24 k-points, bands at 4 k-points): 13 s on 4 vCPUs (AMD EPYC).", "r²SCAN+SOC single point with band energies, 3 runs (14 atoms, 24 k-points): from 25 s (bands at 31 k-points) to 2.4 min (bands at 82 k-points) on 16 vCPUs, summing to 3.2 min.", "r²SCAN+SOC single point with band energies (14 atoms, 24 k-points, bands at 213 k-points): 5.4 min on 16 vCPUs (Intel Xeon).", "BoltzTraP2, band interpolation and Boltzmann transport, 3 runs (14 atoms, 17 bands): from 17 s (207 irreducible k-points) to 23 s (312 irreducible k-points) on 4 vCPUs (Intel Xeon), summing to 60 s.", "BoltzTraP2, band interpolation and search for valleys (14 atoms, 17 bands, 105 irreducible k-points): 2 s on 4 vCPUs (AMD EPYC).", "Together these used 2.5 vCPU-hours."]}}